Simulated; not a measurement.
{"formula": "Mg4Ta2O9", "space_group": "P-3c1", "property": "band gap's change with temperature", "method": {"name": "the non-adiabatic theory of Allen, Heine and Cardona, with r²SCAN's electrons and harmonic phonons from displaced atoms in a supercell, and a learned potential's thermal expansion", "program": "VASP 6.6.1, with our DFT code for the Born charges, the electronic permittivity and the expansion's effect on the gap; UPET 0.3.1 for the learned potentials; phonopy 4.13.0 to test the phonons; and our own scripts for the force constants, the longest polar waves, Fröhlich's estimate and the expansion", "known_error": "In our tests on tetrahedral group IV, III–V and II–VI semiconductors, 12 slopes near 300 K were typically 12% off measurement, mostly too gentle, and 15 zero-point shifts 40% off (most against the values in Miglio et al., arXiv:2011.12765), mostly too large in size, but other crystals may err far more: in LiH the method missed nearly all of the gap's measured fall from 0 to 300 K."}, "notes": ["Each shift, and each change of the cell, is from the static crystal, whose atoms are at rest. A band edge's shift is positive upward in energy. The edges' wave vectors are the ground state's, and a real or warm crystal may order its valleys otherwise. Excitons, spin–orbit coupling and the phonons' anharmonicity are left out.", "The thermal expansion is by the quasi-harmonic approximation to first order, in the learned potential PET-OMAD, on a structure that the potential relaxed and DFT didn't. Its strains are put on the cell that is given, and DFT gives their effect on the gap.", "Such potentials' expansions are typically 10 to 20% off measurement, and sometimes far more, and they often err on which axis expands more.", "The phonons were calculated in one supercell, of 90 atoms and with one wave vector for its electrons, and interpolated to a mesh of 18×18×6, with a correction for longer polar waves.", "A broadening of the levels by 20 meV leaves the polar phonons' part of the slope unsure by about 20%, and usually too steep.", "With Ta, spin–orbit coupling can change an edge and its shift.", "Fröhlich's binding, αħω, is what the field of the polar phonons alone would give a carrier at its band edge, and is only for comparison. Its mass is the square of the mean of √m over directions and over the edge's bands, a polar phonon's energy from the edge.", "The gap at 300 K is the ground state's gap without spin–orbit coupling plus the shift, so it has that gap's error.", "The remaining notes are on the crystal's structure and ground state.", "In a wide-gap oxide of Ti, V, Nb, Ta, Mo or W, the gap in r²SCAN is typically 0 to 15% below the measured edge of absorption, by our tests."], "caution": "Some of these results are doubtful; see the notes after them.", "structure": {"cell": {"a": 5.156, "c": 14.03}, "sites": [["Mg", "4d", "1/3", "2/3", 0.0162], ["Mg", "4d", "1/3", "2/3", 0.3094], ["Ta", "4c", 0, 0, 0.1426], ["O", "6f", 0.2885, 0, 0.25], ["O", "12g", 0.0287, 0.3467, 0.9153]], "relaxed_in": "r²SCAN", "starting_structure": "a measured one from the Crystallography Open Database"}, "values": {"slope_at_300_K_meV_per_K": -0.81, "zero_point_shift_meV": -710, "shift_at_300_K_meV": -824, "change_from_0_to_300_K_meV": -114, "band_gap_at_300_K_in_r²SCAN_eV": 4.03, "by_vibrations_at_a_fixed_lattice": {"slope_at_300_K_meV_per_K": -0.81, "zero_point_shift_meV": -701, "shift_at_300_K_meV": -816}, "by_thermal_expansion": {"slope_at_300_K_meV_per_K": -0.01, "zero_point_shift_meV": -8, "shift_at_300_K_meV": -8}, "valence_edge_at_a_fixed_lattice": {"at": "K", "slope_at_300_K_meV_per_K": 0.52, "zero_point_shift_meV": 396, "shift_at_300_K_meV": 474}, "conduction_edge_at_a_fixed_lattice": {"at": "Γ", "slope_at_300_K_meV_per_K": -0.29, "zero_point_shift_meV": -305, "shift_at_300_K_meV": -342}, "frohlich_coupling": {"hole": 4.9, "electron": 2.9}, "frohlich_binding_meV": {"hole": 406, "electron": 247}, "frohlich_mass_m_e": {"hole": 3.7, "electron": 1.4}, "mean_electronic_permittivity": 3.6, "mean_static_permittivity": 11.8, "mean_polar_phonon_meV": 84, "mean_phonon_meV": 49, "rms_displacement_along_one_axis_pm": {"O": {"0 K": 5.2, "300 K": 7.1}, "Mg": {"0 K": 5.0, "300 K": 7.2}, "Ta": {"0 K": 2.7, "300 K": 5.6}}, "volume_change_in_a_learned_potential_percent": {"0 K": 0.97, "300 K": 1.41}, "axes_change_at_300_K_in_a_learned_potential_percent": {"a": 0.41, "c": 0.57}}, "measured": ["Measured: static permittivity 10 (ceramic, microwave frequency).", "Measured: static permittivity 11.5 (ceramic, at microwave frequency).", "Measured: static permittivity 14 (ceramic, at microwave frequency, sintered at 1200 C)."], "ground_state": {"method": "r²SCAN", "program": "our DFT code", "energy_above_hull_meV_per_atom": 0, "band_gap_eV": 4.85, "band_gap_with_spin_orbit_eV": 4.79, "magnetic_order": "none"}, "notes_on_the_results": {"notes": ["A second learned potential, PET-MAD, gives its own expansion, likewise of a structure that it relaxed, which moves the gap by −10 meV at 0 K and −11 meV at 300 K, with a slope of −0.016 meV/K.", "Halving that mesh moves the shifts at 0 and 300 K by 1 and 0 meV, and the slope by 0.02 meV/K.", "Another valley lies close to the valence edge, and may shift differently.", "In VASP's runs for the vibrations, the gap between the wave vectors of the ground state's edges is 4.81 eV before any shift."]}, "run_times": {"this_property": ["Our DFT code, r²SCAN single point (30 atoms, 36 k-points): 8 s on 4 vCPUs (AMD EPYC).", "Our DFT code, r²SCAN single point, 7 runs (30 atoms, 144 k-points): 7 to 9 s each on 16 vCPUs (AMD EPYC), summing to 59 s.", "Our DFT code, r²SCAN DFPT permittivity and Born charges with their ground state (30 atoms, 36 k-points, further k-points of its own for the field's response): 14 s on 16 vCPUs (AMD EPYC).", "The learned potential PET-OMAD, relaxation, and quasi-harmonic phonons in supercells (30-atom unit cell): 7.5 min on 4 vCPUs (AMD EPYC).", "Our DFT code, r²SCAN single point with band energies, 9 runs (30 atoms, 36 k-points): from 12 s (bands at 4 k-points) to 16 s (bands at 15 k-points) on 4 vCPUs (AMD EPYC), summing to 2.2 min.", "The learned potential PET-MAD, relaxation, and quasi-harmonic phonons in supercells (30-atom unit cell): 9.1 min on 4 vCPUs (AMD EPYC)."]}}